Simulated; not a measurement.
{"formula": "Be3N2", "space_group": "Ia-3", "property": "orbital make-up of the electronic states", "method": {"name": "r²SCAN, with Löwdin's projections of the states", "program": "our DFT code", "known_error": "In our tests on 61 crystals, our DFT code and VASP agreed within 0.05 eV on a centre and 1 point on a share nine times in ten, but another choice of orbitals often changes a share by 10 to 60% of itself, and typically moves a centre by 0.1 eV, or by 0.3 for an early metal's d and 0.7 for a metal's p."}, "notes": ["Our DFT code projects the states on free atoms' orbitals, made orthogonal by Löwdin's method, and our own script averages over energy, so counts and shares are approximate.", "A shell's centre is the mean energy of the middle 80% of its filled states, over all its element's atoms, and its marks are the means around their 10% and 90% points. Its count includes its share of the bonds, so a formally empty shell has one too.", "What a shell has below the lowest energy that is counted, as in the 2s bands of N, O and F, is left out, so its count can be short.", "Energies are from the valence-band top, and states are counted down to −12 eV. A shell may have gaps between its marks, so its centre is a mean and needn't be a level. Weight in a distant band can pull a mark far out, and the centre too.", "The shares of the highest filled and the lowest empty state are means over any states that are degenerate with them. Those within 0.3 eV can differ, since a flatter band nearby can outweigh that state.", "The remaining notes are on the crystal's structure and ground state.", "The gap in r²SCAN is typically 20 to 30% too narrow, by our tests."], "caution": "Some of these results are doubtful; see the notes after them.", "values": {"filled_shells": {"N 2p": {"electrons_per_atom": 4.3, "centre_eV": -3.19, "lower_mark_eV": -6.3, "upper_mark_eV": -0.9}}, "shares_within_0.3_eV_of_the_valence_band_top_percent": {"N 2p": 93, "the rest": 7}, "shares_within_0.3_eV_of_the_conduction_band_bottom_percent": {"N 2p": 2, "the rest": 98}, "shares_of_the_highest_filled_state_percent": {"N 2p": 95, "the rest": 5}, "shares_of_the_lowest_empty_state_percent": {"N 2p": 1, "the rest": 99}}, "structure": {"cell": {"a": 8.114}, "sites": [["Be", "48e", 0.1043, 0.1361, 0.6302], ["N", "8a", 0, 0, 0], ["N", "24d", 0.271, 0, 0.25]], "relaxed_in": "r²SCAN", "starting_structure": "a measured one from the Crystallography Open Database"}, "ground_state": {"method": "r²SCAN", "program": "our DFT code", "energy_above_hull_meV_per_atom": 0, "magnetic_order": "none"}, "notes_on_the_results": {"notes": ["The rest of the states lies in shells that aren't named, such as most elements' outer s, or in no orbital, as between the atoms. At the conduction-band bottom it is so large that the named shells are a poor description."]}, "run_times": {"this_property": ["Our DFT code, r²SCAN single point with density of states (40 atoms, 5×5×5 k-mesh, 10×10×10 k-mesh for the density of states): 17 s on 16 vCPUs (AMD EPYC)."]}}